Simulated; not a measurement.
{"material": "amorphous Si₇₇Zn₂₃ oxide", "nominal_atomic_percent": {"O": 63.9, "Si": 27.8, "Zn": 8.3}, "how_its_cells_were_made": "The learned potential PET-MAD-S 1.6 cooled 6 melts of about 101 atoms (starting temperature 3800 to 4300 K) at 83 to 96 K/ps, with its pressure corrected to DFT's, to 45% of their starting temperature, and then to 300 K in a few ps. VASP, in r²SCAN+rVV10 without spin, then relaxed each glass's atoms and volume at 0 K. Springs kept the hot anions from pairing. So fast a quench leaves more disorder than a real glass has, and the composition may really crystallise or unmix.", "cells": 6, "density": {"method": "The volume that VASP's r²SCAN+rVV10 gave after the learned potential's quench.", "known_error": "It was 4% from the measured density (root mean square) in 45 oxide glasses and dense films.", "caution": "Some of these results are doubtful; see the notes after them.", "g_per_cm3": 2.65, "notes_on_the_results": {"caution": ["In cell 6, 9.4% of the volume lies over 2.2 Å from any atom, where another cell of this glass has 3%. Such holes can put the density, the conductivity and the dielectric constants far under a dense film's."]}}, "thermal_conductivity": {"method": "Calculated by the harmonic theory of Allen and Feldman, in r²SCAN+rVV10 without spin, by our plane-wave PAW DFT code. That relaxed each cell's atoms again at its volume, to 0.003 eV/Å, and found its force constants by perturbation theory, at 500 eV and Γ. They were interpolated to 4×4×4 wavevectors, with the long-ranged forces of the Born charges. A mode's diffusivity sums its couplings to the others by the heat flux, and we gave that sum's delta function a Gaussian's standard deviation of 1.4 meV, which is four spacings of the lower half of the modes. The modes have Bose–Einstein statistics, and the structure is frozen at every temperature. Anharmonicity, the long free paths of sound waves, any electrons' heat and a film's interfaces are left out.", "known_error": "It usually reads low, and it failed its check on films. For about 55 bulk oxide glasses at room temperature, it gave a median 0.8 of the measured value, and 0.65 to 1.1 for eight in ten. About a quarter of those were measured as diffusivities, which we multiplied by our own heat capacities. For 19 oxide and nitride films the median was 0.8 too, but that range was 0.5 to 1.6, and it predicted the changes between one laboratory's films no better than assuming none. In–Zn and In–Ga–Zn oxides read 0.45 to 0.75, and no oxide of Hf or Zr could be checked. Other temperatures are nearly unchecked, and the cold values can be much lower still, as Si₃N₄'s was at 100 K.", "numerical_tests": "In tests on three to fourteen oxide cells each, other k-points, a higher cutoff or HSE06 moved the value at 300 K by under 2%. Twice the atoms moved Al₂O₃'s by 2%, and SiO₂'s by −1 ± 8%. VASP's force constants, with our own sum, agreed within 3% in two cells.", "cautions": ["Some of these results are doubtful; see the notes after them."], "at_300_k_w_per_m_k": 0.8, "its_standard_error_over_the_cells": 0.02, "by_cell_at_300_k_w_per_m_k": {"1": 0.812, "2": 0.761, "3": 0.857, "4": 0.785, "5": 0.733, "6": 0.855}, "thermal_diffusivity_at_300_k_mm2_per_s": 0.455, "by_temperature_w_per_m_k": {"100 K": 0.423, "150 K": 0.57, "200 K": 0.672, "250 K": 0.745, "300 K": 0.8, "400 K": 0.876, "500 K": 0.924, "600 K": 0.955}, "notes_on_the_results": {"cautions": ["In cells 3 and 5, some interpolated modes away from Γ are imaginary, and are left out."]}}, "minimum_thermal_conductivity": {"method": "Cahill and Pohl's formula, for comparison, with the speeds of sound from Voigt's averages of VASP's r²SCAN+rVV10 elastic constants. For those a learned potential proposed how the ions follow a strain.", "known_error": "For about 75 oxides and nitrides, the value at 300 K was a median 1.0 times the measured one, and 0.7 to 1.6 for eight in ten. Such cells' Young's moduli average about a fifth under the measured ones, so the speeds are probably a tenth low.", "longitudinal_and_transverse_speeds_km_per_s": [5.14, 3.06], "at_300_k_w_per_m_k": 0.93, "at_high_temperature_w_per_m_k": 1.0}, "thermodynamics": {"method": "Our harmonic sums over the same r²SCAN+rVV10 modes of our DFT code, at constant volume.", "known_error": "They weren't checked against measurements. They leave out anharmonicity, expansion, the glass transition and the configurational entropy.", "heat_capacity_j_per_g_k": {"100 K": 0.263, "150 K": 0.394, "200 K": 0.501, "250 K": 0.59, "300 K": 0.664, "400 K": 0.776, "500 K": 0.852, "600 K": 0.903}, "vibrational_entropy_at_300_k_j_per_k_and_mole_of_atoms": 16.1, "zero_point_energy_mev_per_atom": 96.7}, "vibrations": {"method": "Our sums over the same harmonic r²SCAN+rVV10 modes and Allen–Feldman diffusivities of our DFT code, with the cells pooled. A participation ratio is 1 where all atoms share a mode's energy equally.", "known_error": "They weren't checked against measurements. In four cells of various glasses, VASP's wavenumbers agreed within about 5 cm⁻¹ (root mean square). So small a cell describes the lowest band poorly, and overstates a localised mode's participation ratio.", "columns": ["per cent of the modes", "their mean diffusivity in mm²/s", "per cent of the conductivity at 300 K", "their mean participation ratio at Γ", "per cent of the infrared intensity at Γ, by the Born charges of every cell"], "by_wavenumber_per_cm": {"0 to 100": [8.6, 0.726, 21.9, 0.28, 0.4], "100 to 200": [13.4, 0.624, 28.2, 0.4, 1.1], "200 to 300": [11.7, 0.499, 18.3, 0.45, 1.5], "300 to 400": [12.4, 0.395, 13.7, 0.47, 4.1], "400 to 500": [11.6, 0.296, 8.4, 0.42, 9.8], "500 to 600": [6.3, 0.23, 3.0, 0.3, 4.5], "600 to 700": [4.9, 0.258, 2.1, 0.31, 3.0], "700 to 800": [5.9, 0.263, 2.0, 0.27, 4.4], "800 to 900": [5.2, 0.11, 0.6, 0.17, 6.8], "900 to 1000": [4.0, 0.081, 0.2, 0.08, 13.9], "1000 to 1100": [7.9, 0.168, 0.8, 0.17, 35.0], "1100 to 1200": [6.5, 0.246, 0.7, 0.19, 12.7], "1200 to 1300": [1.7, 0.208, 0.1, 0.08, 3.0]}}, "dielectric_response": {"method": "Perturbation theory in r²SCAN+rVV10 by our DFT code, on a shifted 2×2×2 mesh, with the ions' part from the harmonic modes at Γ. One soft mode can dominate that part in a cell, so these are medians over every cell.", "known_error": "These weren't themselves checked against measurements. In 356 oxide cells both constants were a median 2% above those of a method in VASP, whose static constant erred by about 25% against measured oxides. That one was 1.6 to 1.8 times too high for five of nine films with much La or Zr, and only 0.4 to 0.6 of the four highest measured constants, those of Nb₂O₅, SrTa₂O₆, LaLuO₃ and a bismuth borate.", "electronic_dielectric_constant": 2.31, "static_dielectric_constant": 5.28, "mean_born_charges_e": {"O": -1.64, "Si": 3.2, "Zn": 1.91}}, "run_times": ["r²SCAN+rVV10 relaxation, perturbation theory with a field and Allen–Feldman sums in our DFT code, 6 runs (100 to 102 atoms): 418 to 557 s each on 16 vCPUs (AMD EPYC)."]}